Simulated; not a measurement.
{"material": "amorphous Ta₈₀Si₁₂Zn₈ oxide", "family": "optical oxide films and glasses", "design": {"base": "Ta", "second": "Si", "second_percent": 12, "third": "Zn", "third_percent": 8, "fourth": null, "fourth_percent": 0}, "nominal_atomic_percent": {"O": 69.88, "Si": 3.61, "Ta": 24.1, "Zn": 2.41}, "method": "One cell of this glass, which learned potentials quenched from the melt and DFT then relaxed. One cell's values scatter about the glass's. Springs kept the hot anions from pairing. So fast a quench leaves more disorder than a real glass has, and the composition may really crystallise or unmix. VASP then calculated the cells in r²SCAN+rVV10 at one k-point, without spin. A cell counts as relaxed if no force is over 0.15 eV/Å. A learned potential proposes how the ions follow a strain or a field, and directions in which it slides are pinned. That can leave one cell's modulus a fifth too high. The moduli are Voigt's averages, an upper bound. Neighbours are counted within 1.32 times the cation's usual distance to its three nearest anions, and their means are over the cations. The mean bond length averages each kind of bond's median. The formation energy is from the elements' crystals and molecules, whose runs had their own cutoff and k-meshes, with no correction. The electrons' responses are plain r²SCAN's. The spectrum is of independent electrons on a finer mesh, with the empty bands raised by HSE06's shift. Tauc's line is fitted where α is 30,000 to 200,000 per cm, and no gap is given where it ends well below the cells' lowest transitions. The index is at 633 nm, from ε∞ in a finite field, with that spectrum's dispersion.", "check_against_measurements": {"summary": "Against measurements on dense films and bulk glasses of oxides and oxynitrides, this method's mean error, and its root-mean-square error in a change, were: density 1% low and 5% (45 cases); Young's modulus 18% low and 21% (29 cases); index 1% high and 3% (34 cases); dielectric constant κ 3% low and 37% (76 cases); Tauc gap 13% low and 23% (31 cases, and 1 with no value). Over amorphous materials of all sorts, they were 1% high and 2% for 50 bond lengths, and 1% high and 13% for 53 coordination numbers. No formation energy or thermal conductivity was compared.", "properties": {"density": {"bar": "met", "least_change_taken_as_resolved": "12%"}, "Young's modulus": {"bar": "missed, with an error in a change of 21% (23% among films), against a bar of 11% and 64% for predicting no change", "least_change_taken_as_resolved": "26%"}, "refractive index": {"bar": "missed, with an error in a change of 4.1% among films, against a bar of 3.5% and 19% for predicting no change", "least_change_taken_as_resolved": "7%"}, "dielectric constant κ": {"bar": "missed, with an error in a change of 37% (45% among films), against a bar of 15% and 90% for predicting no change", "least_change_taken_as_resolved": "57%"}, "Tauc gap": {"bar": "missed, with an error in a change of 23%, against a bar of 9% and 39% for predicting no change", "least_change_taken_as_resolved": "26%"}, "mean bond length": {"bar": "missed, with an error in a change of 2.7% among films, against a bar of 2% and 22% for predicting no change", "least_change_taken_as_resolved": "4%"}, "mean coordination number": {"bar": "missed, with an error in a change of 13% (15% among films), against a bar of 10% and 69% for predicting no change", "least_change_taken_as_resolved": "17%"}}}, "atoms_in_the_cell": {"O": 70, "Si": 4, "Ta": 24, "Zn": 2}, "density_g_per_cm3": 6.633, "youngs_modulus_gpa": 84.454, "mean_coordination": 5.1, "mean_bond_length_angstrom": 1.917, "formation_energy_ev_per_atom": -2.948, "bulk_modulus_gpa": 55.909, "shear_modulus_gpa": 33.829, "failures": [], "structure_from_the_learned_potential": {"cubic_cell_side_angstrom": 11.307, "positions_angstrom": {"O": [[6.585, 1.793, 8.369], [1.349, 9.818, 7.06], [7.603, 3.731, 6.971], [7.783, 5.36, 4.233], [7.046, 0.54, 6.342], [5.898, 10.502, 9.329], [3.176, 7.252, 6.483], [9.607, 9.102, 1.027], [7.206, 8.21, 4.609], [5.855, 7.498, 8.746], [8.411, 8.35, 9.505], [3.458, 10.58, 4.286], [2.557, 5.649, 4.432], [4.167, 3.858, 1.509], [10.192, 10.273, 6.777], [5.057, 5.337, 3.602], [3.564, 8.997, 8.396], [0.172, 2.313, 1.997], [0.169, 0.805, 8.186], [5.736, 6.643, 11.196], [7.303, 3.812, 2.115], [1.936, 0.571, 2.735], [3.419, 6.515, 1.659], [2.046, 1.281, 5.912], [8.978, 2.135, 10.944], [1.722, 4.922, 10.102], [9.644, 2.864, 8.469], [6.24, 2.439, 0.115], [9.675, 4.381, 0.951], [10.671, 5.412, 8.863], [2.264, 3.053, 8.249], [4.558, 1.392, 2.445], [9.914, 0.217, 2.435], [10.856, 8.955, 9.245], [5.885, 8.529, 2.01], [10.712, 5.406, 3.646], [4.184, 0.39, 11.282], [8.023, 5.971, 8.309], [11.084, 0.349, 11.081], [1.455, 7.14, 8.826], [3.781, 0.594, 8.319], [8.742, 10.616, 4.448], [10.465, 1.453, 5.586], [4.55, 1.525, 5.478], [5.752, 6.399, 6.328], [4.782, 3.259, 7.135], [0.696, 6.781, 5.848], [7.692, 9.646, 7.27], [1.381, 4.706, 1.996], [3.445, 9.266, 2.126], [4.131, 8.91, 10.853], [10.034, 8.018, 3.991], [6.105, 10.696, 3.93], [2.901, 3.129, 3.724], [7.404, 4.694, 10.336], [1.972, 8.166, 4.178], [9.559, 7.553, 6.722], [8.904, 0.068, 9.073], [0.687, 9.857, 1.877], [0.587, 10.555, 4.623], [9.867, 4.936, 6.138], [5.402, 9.37, 6.288], [8.504, 6.786, 0.033], [0.017, 6.854, 10.978], [2.046, 10.355, 9.917], [3.141, 2.724, 10.685], [0.491, 2.671, 10.179], [9.361, 3.158, 3.481], [6.981, 2.812, 4.598], [4.659, 7.765, 4.28]], "Si": [[2.192, 6.967, 5.244], [1.914, 3.338, 9.832], [7.849, 3.81, 3.644], [0.623, 6.03, 9.679]], "Ta": [[4.608, 7.729, 0.886], [0.198, 0.453, 1.569], [4.508, 2.23, 0.665], [10.328, 6.589, 5.074], [1.575, 9.044, 8.653], [3.359, 1.946, 7.172], [7.21, 6.647, 9.871], [1.8, 9.855, 3.391], [4.821, 9.38, 3.444], [0.296, 0.26, 6.308], [6.39, 2.47, 6.444], [6.177, 6.462, 4.556], [9.822, 8.042, 10.921], [4.786, 7.956, 7.248], [9.438, 8.984, 7.819], [7.241, 9.996, 5.283], [7.204, 0.068, 8.321], [3.157, 4.918, 2.77], [3.998, 10.545, 9.867], [10.396, 1.498, 9.595], [9.218, 4.582, 7.797], [3.4, 1.373, 3.905], [7.935, 3.498, 0.319], [10.895, 4.083, 2.298]], "Zn": [[9.642, 9.538, 2.939], [9.416, 1.209, 4.047]]}}, "structure_relaxed_by_dft": {"cubic_cell_side_angstrom": 11.262, "positions_angstrom": {"O": [[6.602, 1.814, 8.351], [1.309, 9.739, 6.944], [7.55, 3.793, 6.971], [7.821, 5.365, 4.183], [7.01, 0.533, 6.352], [5.857, 10.486, 9.361], [3.13, 7.17, 6.508], [9.549, 9.12, 1.014], [7.046, 8.24, 4.529], [5.81, 7.491, 8.71], [8.344, 8.36, 9.49], [3.43, 10.514, 4.328], [2.501, 5.58, 4.449], [4.174, 3.829, 1.502], [10.088, 10.23, 6.725], [5.056, 5.136, 3.695], [3.56, 9.02, 8.322], [0.225, 2.302, 1.93], [0.192, 0.777, 8.125], [5.749, 6.717, 11.242], [7.281, 3.76, 2.102], [1.977, 0.532, 2.706], [3.465, 6.47, 1.739], [2.034, 1.238, 5.862], [8.964, 2.108, 10.881], [1.737, 4.918, 10.09], [9.62, 2.852, 8.417], [6.247, 2.37, 0.07], [9.647, 4.373, 0.891], [10.665, 5.41, 8.812], [2.214, 3.086, 8.169], [4.593, 1.393, 2.429], [9.901, 0.243, 2.386], [10.798, 8.892, 9.146], [5.882, 8.573, 2.09], [10.71, 5.415, 3.572], [4.063, 0.38, 0.019], [8.027, 5.982, 8.32], [11.046, 0.304, 11.0], [1.498, 7.116, 8.783], [3.753, 0.623, 8.309], [8.714, 10.604, 4.392], [10.391, 1.471, 5.578], [4.555, 1.528, 5.472], [5.763, 6.369, 6.331], [4.751, 3.27, 7.107], [0.623, 6.743, 5.854], [7.563, 9.593, 7.26], [1.411, 4.682, 1.96], [3.491, 9.2, 2.238], [4.03, 8.878, 10.853], [9.963, 8.007, 3.951], [6.054, 10.745, 3.973], [2.871, 3.069, 3.708], [7.317, 4.685, 10.313], [1.947, 8.122, 4.218], [9.399, 7.522, 6.628], [8.897, 0.029, 9.037], [0.735, 9.789, 1.813], [0.525, 10.522, 4.537], [9.836, 4.891, 6.088], [5.278, 9.3, 6.088], [8.507, 6.759, 0.032], [0.05, 6.87, 10.937], [1.989, 10.326, 9.835], [3.187, 2.741, 10.577], [0.517, 2.644, 10.134], [9.38, 3.168, 3.428], [7.034, 2.788, 4.605], [4.565, 7.547, 4.239]], "Si": [[2.131, 6.898, 5.265], [1.926, 3.344, 9.768], [7.856, 3.799, 3.625], [0.65, 6.028, 9.646]], "Ta": [[4.575, 7.775, 0.984], [0.242, 0.436, 1.524], [4.51, 2.213, 0.633], [10.23, 6.548, 5.011], [1.558, 9.009, 8.564], [3.317, 1.951, 7.129], [7.165, 6.647, 9.871], [1.806, 9.784, 3.367], [4.856, 9.282, 3.633], [0.274, 0.237, 6.245], [6.368, 2.49, 6.455], [6.133, 6.382, 4.542], [9.796, 8.047, 10.874], [4.751, 7.91, 7.195], [9.34, 8.932, 7.772], [7.226, 10.022, 5.267], [7.174, 0.062, 8.333], [3.155, 4.851, 2.795], [3.943, 10.505, 9.837], [10.378, 1.474, 9.543], [9.198, 4.58, 7.766], [3.436, 1.322, 3.88], [7.908, 3.467, 0.304], [10.875, 4.068, 2.238]], "Zn": [[9.597, 9.533, 2.905], [9.402, 1.235, 3.993]]}}, "run_times": ["melt and quench on the learned potential PET-MAD-S 1.6 (with VASP's single points, to correct its pressure), 6 runs (99 to 100 atoms): 6,594 to 7,176 s each on 4 vCPUs (AMD EPYC).", "r²SCAN+rVV10 relaxation in VASP, 6 runs (99 to 100 atoms): 624 to 4,375 s each on 16 vCPUs (AMD EPYC, Intel Xeon).", "r²SCAN response to a field in VASP, 4 runs (99 to 100 atoms): 1,636 to 3,107 s each on 16 vCPUs (AMD EPYC, Intel Xeon).", "r²SCAN+rVV10 force constants in VASP, 4 runs (99 to 100 atoms): 1,343 to 1,596 s each on 16 vCPUs (AMD EPYC, Intel Xeon).", "r²SCAN+rVV10 elastic constants in VASP, 5 runs (99 to 100 atoms): 1,626 to 2,378 s each on 16 vCPUs (AMD EPYC).", "HSE06 levels in VASP, 4 runs (99 to 100 atoms): 272 to 314 s each on 16 vCPUs (AMD EPYC, Intel Xeon).", "r²SCAN optical spectrum in VASP, 4 runs (99 to 100 atoms): 606 to 875 s each on 16 vCPUs (AMD EPYC, Intel Xeon).", "r²SCAN+rVV10 elastic constants in VASP, with no result: 2,348 s on 16 vCPUs (AMD EPYC)."]}